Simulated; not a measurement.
{"formula": "EuHI", "space_group": "P4/nmm", "property": "magnetocrystalline anisotropy and orbital moments", "method": {"name": "r²SCAN with spin–orbit coupling, in the projected form, by second variation, and then self-consistently", "program": "dft", "known_error": "On insulators of Gd and Eu in our tests, the results that passed our checks missed the measured anisotropy by up to 0.4 meV for each such atom. r²SCAN has no unique form for spins that can tilt. On 60 random magnets with small cells, in the DFT code but with older PAW data and coarser k-meshes, the spin–orbit part in its multicollinear form, which we trust less, differed from the projected form's by a median of 21%, and had the other sign for 6."}, "notes": ["These values belong to the calculated collinear order, which may well not be the real one, and another order would have others.", "The anisotropy field is 2K/M, the magnetic hardness is √(K/μ₀M²), and the bound on the energy product is for a coercivity as large as that field.", "A half-filled f shell has next to no orbital moment, so its own anisotropy is small. In our tests on gadolinium and on compounds of it and of europium, the results that passed our checks missed the measured anisotropy by up to 0.4 meV for each such atom in insulators, in r²SCAN, and by up to 1.8 in metals, in PBEsol. Semilocal functionals put europium's filled f levels too high, so where they come near the Fermi level the miss can be larger. In our tests on its compounds they mostly came so near that no result passed them.", "The anisotropy is for 0 K, and includes the dipolar energy. We haven't tested the orbital moments against measurements.", "The remaining notes are on the crystal's structure and ground state.", "r²SCAN can make the volume of a compound of divalent Eu 5% too small.", "r²SCAN puts europium's filled 4f states too high, so the real gap may be much wider than r²SCAN's.", "With spin–orbit coupling a gap in r²SCAN+rVV10 is usually too narrow, so it needn't be nearer the real one than the gap without.", "r²SCAN+rVV10 can choose the wrong magnetic order, or give one to a crystal that really has none."], "values": {"anisotropy_constant_MJ_per_m3": 1.08, "anisotropy_energy_meV_per_magnetic_atom": 0.5, "easy_axis": "c", "direction_is_clear_of_the_known_error": true, "anisotropy_field_T": 2.4, "magnetic_hardness_parameter": 1.05, "bound_on_the_energy_product_kJ_per_m3": 243, "spin_magnetisation_T": 1.11, "orbital_moments_μB": {"spins along c": {"Eu": -0.038, "I": 0.004}, "spins along a": {"Eu": -0.027, "I": 0.004}}}, "structure": {"origin_choice": 2, "cell": {"a": 4.207, "c": 8.334}, "sites": [["Eu", "2c", 0.25, 0.25, 0.1499], ["H", "2a", 0.75, 0.25, 0], ["I", "2c", 0.25, 0.25, 0.6718]], "relaxed_in": "r²SCAN+rVV10", "starting_structure": "a calculated one, made by putting other elements into a structure from the Materials Project or the Crystallography Open Database and relaxing it with the learned potential PET-OMat"}, "ground_state": {"method": "r²SCAN+rVV10", "program": "dft", "energy_above_hull_meV_per_atom": 0, "magnetic_order": "ferromagnetic"}, "notes_on_the_results": {"notes": ["Spin–orbit coupling is added to the collinear state by second variation, and then self-consistently. In r²SCAN the spin moments within atomic spheres are Eu 6.72, I −0.03 μB. Without spin–orbit coupling, and on a rough k-mesh, the gap is about 0.9 eV. With the coupling, the narrowest in the self-consistent runs is 0.65 eV.", "The easy axis is c. Spins at right angles to it, along a, cost 0.50 meV per magnetic atom more, so K = 1.08 MJ/m³.", "In meV per magnetic atom, the energy along a less that along c is made of +0.56 from spin–orbit coupling in second variation, +0.03 from making it self-consistent and −0.09 from the dipolar fields between the atoms (without a sample's shape). Half the change in each element's spin–orbit energy is Eu +0.62, H +0.00, I −0.04. That splits what two elements cause together equally between them, and would add up to the first part if second order were exact.", "Orbital moments are means over a site's atoms, projected on orthogonalised (Löwdin) atomic orbitals, in second variation, and positive where parallel to the atom's spin.", "The dipolar part is summed over the spin density of the run without spin–orbit coupling. It leaves out each atom's field on itself, taking an atom to be all the points that lie nearest to it.", "In its projected form, r²SCAN sees the spin density only along the direction that is being tested, so a tilt of the spins away from that direction has no exchange field.", "The finest k-mesh has 1,024 points, with a smearing of 0.05 eV. The directions are compared by their free energies at that smearing. The PAW data and the cutoff, of 561 eV, are the defaults of the DFT code."]}, "run_times": {"this_property": ["r²SCAN single point (6 atoms, 128 k-points, spin-polarised): 9 s on 8 vCPUs (Intel Xeon).", "NumPy and SciPy, dipolar sum over the spin density: 3 s on 8 vCPUs (Intel Xeon).", "r²SCAN single point with force-theorem magnetic anisotropy, continued from the converged state, 2 runs (6 atoms, 128 k-points, spin-polarised): 19 s and 47 s (1,024-point k-mesh for the non-self-consistent bands) on 8 vCPUs (Intel Xeon).", "r²SCAN+SOC single point, 2 runs (6 atoms, 1,024 k-points, non-collinear): 45 to 76 s each on 8 vCPUs (Intel Xeon).", "Together these used 27 vCPU-minutes."]}}